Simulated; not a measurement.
{"formula": "TiV4W5", "space_group": "P4/mmm", "property": "Bader charges", "method": {"name": "r²SCAN, with Bader's analysis of the density", "program": "our DFT code", "known_error": "In our tests on over 100 crystals, our DFT code's and VASP's mean charges of an element differed by 0.01 e in the median, and by about 0.3 e at most, in perchlorates, where our DFT code's match a calculation with all the electrons."}, "notes": ["Sites are numbered by element in the order of the structure's list, and are given only where an element's atoms differ by 0.05 e or more.", "A Bader charge is not an oxidation state: in a salt it's usually smaller, and in an alloy it also counts how the atoms share the space.", "Our own script averages the atoms' charges, and gives any maximum of the density on a bond between two like atoms of a non-metal or metalloid to those atoms.", "Electrons between the atoms, as in an electride, count as an atom's unless the density has a maximum there.", "The values leave out spin–orbit coupling."], "values": {"mean_charges_e": {"Ti": 1.17, "V": 0.73, "W": -0.82}, "charges_of_unlike_sites_e": {"W1": -0.73, "W2": -0.96, "W3": -0.71}, "mean_basin_volumes_Å3": {"Ti": 9.9, "V": 10.2, "W": 19.3}}, "structure": {"cell": {"a": 3.077, "c": 15.534}, "sites": [["Ti", "1a", 0, 0, 0], ["V", "2g", 0, 0, 0.2039], ["V", "2g", 0, 0, 0.4017], ["W", "1d", 0.5, 0.5, 0.5], ["W", "2h", 0.5, 0.5, 0.1081], ["W", "2h", 0.5, 0.5, 0.3033]], "relaxed_in": "r²SCAN", "starting_structure": "a calculated one from the Alexandria database"}, "ground_state": {"method": "r²SCAN", "program": "our DFT code", "energy_above_hull_meV_per_atom": 46, "magnetic_order": "none"}, "run_times": {"this_property": ["Our DFT code, r²SCAN single point with Bader charges (10 atoms, 576 k-points): 36 s on 4 vCPUs (AMD EPYC)."]}}